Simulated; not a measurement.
{"formula": "Au8Ge3Bi3", "space_group": "C2/m", "property": "Bader charges", "method": {"name": "r²SCAN, with Bader's analysis of the density", "program": "our DFT code", "known_error": "In our tests on over 100 crystals, our DFT code's and VASP's mean charges of an element differed by 0.01 e in the median, and by about 0.3 e at most, in perchlorates, where our DFT code's match a calculation with all the electrons."}, "notes": ["Sites are numbered by element in the order of the structure's list, and are given only where an element's atoms differ by 0.05 e or more.", "A Bader charge is not an oxidation state: in a salt it's usually smaller, and in an alloy it also counts how the atoms share the space.", "Our own script averages the atoms' charges, and gives any maximum of the density on a bond between two like atoms of a non-metal or metalloid to those atoms.", "Electrons between the atoms, as in an electride, count as an atom's unless the density has a maximum there.", "The values leave out spin–orbit coupling."], "structure": {"cell": {"a": 16.344, "b": 4.25, "c": 9.921, "beta": 117.99}, "sites": [["Au", "4i", 0.1223, 0, 0.9045], ["Au", "4i", 0.1323, 0, 0.3652], ["Au", "4i", 0.3816, 0, 0.287], ["Au", "4i", 0.4719, 0, 0.8177], ["Ge", "2a", 0, 0, 0], ["Ge", "4i", 0.315, 0, 0.4723], ["Bi", "2c", 0, 0, 0.5], ["Bi", "4i", 0.2928, 0, 0.879]], "relaxed_in": "r²SCAN", "starting_structure": "a calculated one from the Alexandria database"}, "values": {"mean_charges_e": {"Au": -0.45, "Ge": 0.51, "Bi": 0.7}, "charges_of_unlike_sites_e": {"Au1": -0.49, "Au2": -0.52, "Au3": -0.49, "Au4": -0.31}, "mean_basin_volumes_Å3": {"Au": 22.3, "Ge": 16.8, "Bi": 25.1}}, "ground_state": {"method": "r²SCAN", "program": "our DFT code", "energy_above_hull_meV_per_atom": 79, "magnetic_order": "none"}, "run_times": {"this_property": ["Our DFT code, r²SCAN single point with Bader charges (14 atoms, 324 k-points): 41 s on 16 vCPUs (Intel Xeon)."]}}